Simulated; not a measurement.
{"series": "Capture at the levels of C_O–F_O in bixbyite In₂O₃", "what_changes": "the charge", "about": "These values are gathered from the members' own records, and the series may have further members that aren't given here. A pair of members is compared in the methods that have both. The methods disagree on it if two put it in opposite orders, each by more than any stated margin, and it's otherwise too close to tell if one is within that margin. Signs are counted likewise. A percentage is null where the mean size is within the margin. Agreement between methods doesn't show that they're right.", "quantities": [{"quantity": "the level above the valence band, in eV", "methods_and_checks": ["DFT, in supercells of 120 to 224 sites, with the screened hybrid HSE06, r²SCAN with 1/ε∞ of exact exchange (DD-r²SCAN), the middle-range hybrid HISS and plain r²SCAN. Each has its own band edges and its own curves, along the line between the two charges' minima. A small v is a vacancy. HSE06's levels passed their lab check, missing 55 measured ones, mostly in Si, Ge and GaN, by 0.13 eV on average (10% of the gap), while HISS's and r²SCAN's failed it. HSE06's differences within a host missed by 0.14 eV, nearly their own mean size, its only three in oxides were about 0.4 eV too shallow, and no gate oxide or silicon nitride was checked."], "members": [{"member": "(+2/+1)", "note": "+2 is never the stable charge. Its own record has further notes.", "HSE06": 2.26, "DD-r²SCAN": 2.81, "HISS": 2.85, "r²SCAN": 1.54}, {"member": "(0/-1)", "note": "0 is never the stable charge. Its own record has further notes. It's outside the gap in r²SCAN.", "HSE06": 2.46, "DD-r²SCAN": 3.07, "HISS": 3.06, "r²SCAN": 1.85}], "agreement": {"margin": 0.03, "all methods": {"on_each_member's_sign": {"disagree": 0}, "on_each_pair's_order": {"disagree": 0}}, "DD-r²SCAN against HSE06": {"on_each_member's_sign": {"disagree": 0}, "on_each_pair's_order": {"disagree": 0}, "mean_difference": 0.58, "mean_absolute_difference_as_percent_of_the_mean_size": 24.6, "mean_absolute_difference_in_changes_between_members_as_percent_of_their_mean_size": 30.0}, "HISS against HSE06": {"on_each_member's_sign": {"disagree": 0}, "on_each_pair's_order": {"disagree": 0}, "mean_difference": 0.595, "mean_absolute_difference_as_percent_of_the_mean_size": 25.2, "mean_absolute_difference_in_changes_between_members_as_percent_of_their_mean_size": 5.0}, "r²SCAN against HSE06": {"on_each_member's_sign": {"disagree": 0}, "on_each_pair's_order": {"disagree": 0}, "mean_difference": -0.665, "mean_absolute_difference_as_percent_of_the_mean_size": 28.2, "mean_absolute_difference_in_changes_between_members_as_percent_of_their_mean_size": 55.0}}}, {"quantity": "the mean of the two charges' relaxation energies, in eV", "methods_and_checks": ["DFT, in supercells of 120 to 224 sites, with the screened hybrid HSE06, r²SCAN with 1/ε∞ of exact exchange (DD-r²SCAN), the middle-range hybrid HISS and plain r²SCAN. Each has its own band edges and its own curves, along the line between the two charges' minima. A small v is a vacancy. These missed their lab check: 20 in HSE06, mostly in GaN, were too large by 0.17 eV on average (53% of their mean), as an offset and not a factor, though changes within a host were good to 28%."], "members": [{"member": "(+2/+1)", "note": "+2 is never the stable charge. Its own record has further notes. r²SCAN's rests on an extended curve.", "HSE06": 1.01, "DD-r²SCAN": 1.13, "HISS": 1.24, "r²SCAN": 0.87}, {"member": "(0/-1)", "note": "0 is never the stable charge. Its own record has further notes.", "HSE06": 0.81, "DD-r²SCAN": 0.88, "r²SCAN": 0.67}]}, {"quantity": "the classical barrier to capturing an electron, in eV, where the level is in the gap and the curves give one under 2.5", "methods_and_checks": ["DFT, in supercells of 120 to 224 sites, with the screened hybrid HSE06, r²SCAN with 1/ε∞ of exact exchange (DD-r²SCAN), the middle-range hybrid HISS and plain r²SCAN. Each has its own band edges and its own curves, along the line between the two charges' minima. A small v is a vacancy. These missed their lab check: half of 16 in HSE06 were 0.12 to 2.3 eV where the measured activation energy is under 0.09, so a high one doesn't show that the real capture is slow."], "members": [{"member": "(+2/+1)", "note": "+2 is never the stable charge. Its own record has further notes.", "DD-r²SCAN": 0.05, "HISS": 0.07}, {"member": "(0/-1)", "note": "0 is never the stable charge. Its own record has further notes.", "DD-r²SCAN": 0.06, "HISS": 0.07}]}, {"quantity": "the classical barrier to capturing a hole, in eV, where the level is in the gap and the curves give one under 2.5", "methods_and_checks": ["DFT, in supercells of 120 to 224 sites, with the screened hybrid HSE06, r²SCAN with 1/ε∞ of exact exchange (DD-r²SCAN), the middle-range hybrid HISS and plain r²SCAN. Each has its own band edges and its own curves, along the line between the two charges' minima. A small v is a vacancy. These missed their lab check: half of 16 in HSE06 were 0.12 to 2.3 eV where the measured activation energy is under 0.09, so a high one doesn't show that the real capture is slow."], "members": [{"member": "(+2/+1)", "note": "+2 is never the stable charge. Its own record has further notes. HSE06's, DD-r²SCAN's, HISS's and r²SCAN's rest on an extended curve."}, {"member": "(0/-1)", "note": "0 is never the stable charge. Its own record has further notes. HSE06's, DD-r²SCAN's and HISS's rest on an extended curve."}]}]}